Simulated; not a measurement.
{"formula": "C15H15FN4O2S2", "space_group": "P-1", "property": "effective masses", "method": {"name": "r²SCAN+rVV10 without spin–orbit coupling or phonons, as the bare bands' conductivity masses, averaged over each edge's carriers at 300 K", "program": "The DFT code and BoltzTraP2 26.3.1"}, "notes": ["A carrier's mass is the harmonic mean over directions.", "The distance to the next band is the least at one k-point, among the states within 0.1 eV of the edge.", "A density-of-states mass gives the effective density of states at 300 K, and can lie under the conductivity mass where a band isn't parabolic.", "Values are capped at 50 mₑ. A heavier mass is only rough, and the interpolation's noise can make it far too light.", "Coordinates of k are in the reciprocal axes of the conventional cell.", "The remaining notes are on the crystal's structure and ground state.", "In a crystal of molecules, the gap in r²SCAN+rVV10 was typically 35 to 45% narrower than by G₀W₀ in our tests."], "values": {"electron_mass_mₑ": 7.5, "electron_masses_by_direction_mₑ": {"along [1−10]": 2.6, "at 2° from [110]": "over 50", "normal to the ab plane": "over 50"}, "electron_density_of_states_mass_mₑ": 7.1, "effective_density_of_conduction_states_at_300_K_per_cm3": 4.8e+20, "conduction_bottom_at": "zone-boundary point k = (0.5, 0.5, 0)", "distance_to_the_next_conduction_band_eV": 0.2, "hole_mass_mₑ": "over 50", "hole_masses_by_direction_mₑ": {"at 19° from [1−1−1]": 40, "at 21° from [110]": "over 50", "at 32° from the normal to the ac plane": "over 50"}, "hole_density_of_states_mass_mₑ": 14, "effective_density_of_valence_states_at_300_K_per_cm3": 1.3e+21, "valence_top_at": "zone-boundary point k = (0, 0.5, 0)", "distance_to_the_next_valence_band_eV": 0.04}, "structure": {"cell": {"a": 7.344, "b": 7.65, "c": 15.44, "alpha": 79.59, "beta": 84.56, "gamma": 68}, "sites": [["C", "2i", 0.0359, 0.2681, 0.3418], ["C", "2i", 0.1574, 0.7008, 0.0517], ["C", "2i", 0.1848, 0.6269, 0.533], ["C", "2i", 0.2163, 0.7138, 0.9635], ["C", "2i", 0.1827, 0.5215, 0.0987], ["C", "2i", 0.2935, 0.5572, 0.9199], ["C", "2i", 0.2693, 0.801, 0.6304], ["C", "2i", 0.2609, 0.7392, 0.4568], ["C", "2i", 0.2606, 0.3597, 0.0569], ["C", "2i", 0.2806, 0.2526, 0.723], ["C", "2i", 0.3129, 0.3797, 0.967], ["C", "2i", 0.296, 0.1654, 0.1037], ["C", "2i", 0.3029, 0.1327, 0.2053], ["C", "2i", 0.3364, 0.9082, 0.5496], ["C", "2i", 0.4433, 0.7724, 0.2387], ["H", "2i", 0.0606, 0.6012, 0.5126], ["H", "2i", 0.0947, 0.829, 0.0814], ["H", "2i", 0.1313, 0.3144, 0.7005], ["H", "2i", 0.1395, 0.8675, 0.4286], ["H", "2i", 0.1381, 0.5087, 0.1679], ["H", "2i", 0.2117, 0.895, 0.6796], ["H", "2i", 0.2154, 0.0399, 0.524], ["H", "2i", 0.3352, 0.5751, 0.8507], ["H", "2i", 0.3006, 0.4892, 0.5546], ["H", "2i", 0.3249, 0.6496, 0.4061], ["H", "2i", 0.3741, 0.2528, 0.936], ["H", "2i", 0.3421, 0.2381, 0.2307], ["H", "2i", 0.3171, 0.7477, 0.2215], ["H", "2i", 0.3929, 0.6768, 0.6587], ["H", "2i", 0.4546, 0.9465, 0.5677], ["O", "2i", 0.324, 0.0294, 0.067], ["O", "2i", 0.4107, 0.793, 0.4822], ["N", "2i", 0.1218, 0.7322, 0.6077], ["N", "2i", 0.3752, 0.0662, 0.7393], ["N", "2i", 0.3861, 0.3587, 0.7351], ["N", "2i", 0.4461, 0.9478, 0.237], ["S", "2i", 0.0575, 0.1571, 0.2459], ["S", "2i", 0.1947, 0.3638, 0.3617], ["F", "2i", 0.1975, 0.886, 0.9178]], "relaxed_in": "r²SCAN+rVV10", "starting_structure": "a measured one from the Crystallography Open Database"}, "ground_state": {"method": "r²SCAN+rVV10", "program": "dft", "energy_above_hull_meV_per_atom": 295, "magnetic_order": "none"}, "notes_on_the_results": {"notes": ["Electrons, whose edge lies at the zone-boundary point k = (0.5, 0.5, 0): 2.59 mₑ along [1−10], 99 at 2° from [110] and 340 normal to the ab plane, with a harmonic mean of 7.52. Their density-of-states mass, with all bands and valleys, is 7.15 mₑ. At the edge's own wavevector, the next band lies 0.42 eV higher. Among the states within 0.1 eV of the edge, that vertical distance falls to about 0.20 eV.", "Holes, whose edge lies at the zone-boundary point k = (0, 0.5, 0): 39.8 mₑ at 19° from [1−1−1], 52 at 21° from [110] and 250 at 32° from the normal to the ac plane, with a harmonic mean of 62. Their density-of-states mass, with all bands and valleys, is 14.1 mₑ. At the edge's own wavevector, the next band lies 0.14 eV lower. Among the states within 0.1 eV of the edge, that vertical distance falls to about 0.04 eV.", "The remaining notes are on the crystal's structure and ground state.", "Its volume ends 7% smaller than in the measured structure from which it began. The calculation leaves out thermal and zero-point expansion."], "on_the_method": {"known_error": "We have no test on crystals of molecules or on bands as narrow as its electrons' and holes', whose masses depend strongly on the functional, and whose real carriers often hop as small polarons."}}, "run_times": {"this_property": ["r²SCAN+rVV10 single point with band energies, 5 runs (78 atoms, 18 k-points): from 14 s (bands at 38 k-points) to 2.3 min (bands at 320 k-points) on 16 vCPUs, summing to 5.5 min.", "BoltzTraP2, band interpolation and Boltzmann transport (78 atoms, 7 bands, 247 irreducible k-points): 3 s on 4 vCPUs (Intel Xeon).", "Together these used 89 vCPU-minutes."]}}